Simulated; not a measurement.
{"formula": "Rb2ZnSnCl6", "space_group": "P1", "property": "band gap", "method": {"name": "HSE06, without phonons or spin–orbit coupling, but for the values that name the coupling", "program": "dft"}, "notes": ["The change that spin–orbit coupling makes to the gap is from HSE06 made self-consistent with it.", "Coordinates of k are in the reciprocal axes of the conventional cell."], "caution": "The crystal's structure or ground state is in some doubt; see the notes after the results.", "values": {"band_gap_eV": 4.13, "gap_type": "indirect", "valence_top_at": "zone-boundary point k = (0, 0, 0.5)", "conduction_bottom_at": "zone-boundary point k = (0.5, −0.5, 0)", "least_direct_gap_eV": 4.29, "least_direct_gap_at": "zone-boundary point k = (0, 0, 0.5)", "band_gap_with_spin_orbit_eV": 4.09, "least_direct_gap_with_spin_orbit_eV": 4.25}, "structure": {"cell": {"a": 7.017, "b": 6.944, "c": 7.832, "alpha": 101.12, "beta": 111.37, "gamma": 113.48}, "sites": [["Rb", "1a", 0, 0, 0], ["Rb", "1a", 0.0638, 0.4953, 0.5167], ["Zn", "1a", 0.45, 0.169, 0.7229], ["Sn", "1a", 0.5318, 0.7532, 0.2458], ["Cl", "1a", 0.0849, -0.0077, 0.448], ["Cl", "1a", 0.0832, 0.5409, 0.1055], ["Cl", "1a", 0.4267, -0.0131, 0.9319], ["Cl", "1a", 0.5186, 0.5172, 0.8801], ["Cl", "1a", 0.5461, 0.4762, 0.4082], ["Cl", "1a", 0.6889, 0.0977, 0.6206]], "relaxed_in": "r²SCAN+rVV10", "starting_structure": "a calculated one from the Alexandria database"}, "ground_state": {"method": "r²SCAN+rVV10", "program": "dft", "energy_above_hull_meV_per_atom": 38, "band_gap_eV": 3.52, "band_gap_with_spin_orbit_eV": 3.48, "magnetic_order": "none"}, "notes_on_the_results": {"notes": ["The remaining notes are on the crystal's structure and ground state.", "The crystal's relaxation moved far from the starting structure."], "on_the_method": {"known_error": "In our tests on ten ionic halides to which it gave 4 to 6 eV, HSE06 was 1.1 to 2.6 eV narrower than the measured band gap."}}, "run_times": {"this_property": ["HSE06 single point with band energies, 2 runs (10 atoms): 9 s (18 k-points, bands at 1 k-point) and 12 s (3×3×3 k-mesh, bands at 8 k-points) on 16 vCPUs (AMD EPYC).", "HSE06+SOC single point with band energies (10 atoms, 18 k-points, bands at 1 k-point): 35 s on 16 vCPUs (AMD EPYC).", "Together these used 15 vCPU-minutes."]}}